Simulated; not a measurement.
{"material": "amorphous La₅₅Al₄₀Ta₅ oxide", "nominal_atomic_percent": {"Al": 15.69, "La": 21.57, "O": 60.78, "Ta": 1.96}, "how_its_cells_were_made": "The learned potential PET-MAD-S 1.6 cooled 6 melts of about 102 atoms (starting temperature 3500 to 4300 K) at 77 to 94 K/ps, with its pressure corrected to DFT's, to 45% of their starting temperature, and then to 300 K in a few ps. VASP, in r²SCAN+rVV10 without spin, then relaxed each glass's atoms and volume at 0 K. Springs kept the hot anions from pairing. So fast a quench leaves more disorder than a real glass has, and the composition may really crystallise or unmix.", "cell": "Number 1 of 6. One cell's values scatter about the glass's.", "atoms_in_the_cell": {"Al": 16, "La": 22, "O": 62, "Ta": 2}, "structure": {"method": "A learned potential's quench, last relaxed in r²SCAN+rVV10 by our DFT code.", "cubic_cell_side_angstrom": 11.463, "positions_angstrom": {"Al": [[10.74, 8.91, 2.73], [9.08, 11.12, 9.64], [0.92, 8.01, 10.06], [4.05, 9.1, 3.76], [3.93, 5.13, 3.56], [5.58, 6.49, 9.62], [5.04, 8.68, 0.6], [2.74, 6.52, 8.31], [1.34, 1.83, 0.88], [7.22, 8.92, 8.43], [0.48, 11.07, 10.22], [8.6, 2.1, 4.38], [8.43, 9.05, 0.65], [1.95, 0.64, 7.97], [4.09, 1.36, 6.36], [3.01, 2.05, 3.61]], "La": [[10.87, 9.39, 7.45], [5.96, 2.97, 1.56], [0.4, 4.02, 10.33], [2.0, 9.84, 1.44], [7.33, 0.04, 6.96], [9.23, 6.18, 8.89], [1.6, 7.27, 4.92], [0.55, 0.22, 4.57], [3.93, 3.25, 9.46], [5.76, 7.05, 6.11], [1.89, 3.78, 6.16], [3.72, 9.59, 9.1], [7.91, 3.39, 10.29], [2.88, 6.19, 0.85], [10.39, 1.92, 7.38], [8.33, 9.37, 4.56], [11.15, 3.75, 3.16], [6.46, 3.63, 5.9], [9.81, 0.68, 1.38], [6.33, 0.07, 11.0], [9.4, 6.01, 5.14], [7.05, 6.45, 1.92]], "O": [[2.76, 1.38, 5.22], [2.46, 5.95, 6.7], [5.48, 10.13, 3.97], [0.12, 7.92, 1.56], [9.64, 5.91, 2.41], [11.2, 2.57, 0.85], [10.16, 7.21, 7.17], [5.79, 4.77, 9.45], [1.5, 2.35, 8.2], [10.62, 0.47, 9.47], [6.93, 2.43, 3.71], [9.0, 7.49, 0.12], [1.99, 11.16, 9.44], [4.41, 7.18, 8.42], [10.68, 8.42, 4.43], [0.63, 5.24, 1.04], [5.52, 2.19, 10.76], [4.36, 10.11, 11.31], [9.08, 9.3, 2.26], [8.8, 9.67, 8.69], [2.35, 2.81, 11.32], [10.0, 1.52, 3.46], [7.99, 0.92, 9.07], [2.43, 9.83, 3.71], [11.36, 6.62, 10.24], [8.68, 10.56, 11.25], [5.61, 1.02, 5.63], [0.85, 0.2, 0.34], [0.12, 2.44, 5.45], [3.96, 8.02, 5.11], [8.09, 1.9, 0.4], [7.63, 5.45, 6.69], [10.01, 3.84, 8.67], [1.66, 1.59, 2.61], [6.05, 10.11, 8.95], [9.08, 3.87, 4.34], [2.54, 5.28, 9.58], [4.5, 1.49, 2.98], [4.13, 8.44, 2.08], [2.66, 6.31, 3.2], [6.55, 0.3, 1.86], [5.19, 5.2, 4.76], [4.74, 5.04, 1.99], [7.06, 7.32, 9.08], [2.9, 3.74, 3.92], [6.73, 8.85, 0.89], [11.38, 9.44, 10.03], [7.21, 4.65, 0.72], [7.1, 9.0, 6.66], [7.44, 7.24, 4.2], [8.34, 2.07, 6.19], [4.3, 2.99, 7.02], [9.58, 10.83, 6.25], [0.81, 11.3, 6.92], [2.27, 8.2, 11.15], [3.67, 0.3, 7.66], [1.75, 8.01, 8.47], [11.42, 10.51, 2.61], [9.73, 4.91, 11.14], [7.82, 0.18, 4.35], [0.29, 5.32, 4.84], [5.01, 7.13, 11.19]], "Ta": [[6.05, 0.46, 3.63], [10.49, 6.31, 0.78]]}}, "density": {"method": "The volume that VASP's r²SCAN+rVV10 gave after the learned potential's quench.", "known_error": "It was 4% from the measured density (root mean square) in 45 oxide glasses and dense films.", "g_per_cm3": 5.34}, "thermal_conductivity": {"method": "Calculated by the harmonic theory of Allen and Feldman, in r²SCAN+rVV10 without spin, by our plane-wave PAW DFT code. That relaxed the cell's atoms again at its volume, to 0.003 eV/Å, and found its force constants by perturbation theory, at 500 eV and Γ. They were interpolated to 4×4×4 wavevectors, with the long-ranged forces of the Born charges. A mode's diffusivity sums its couplings to the others by the heat flux, and we gave that sum's delta function a Gaussian's standard deviation of 0.99 meV, which is four spacings of the lower half of the modes. The modes have Bose–Einstein statistics, and the structure is frozen at every temperature. Anharmonicity, the long free paths of sound waves, any electrons' heat and a film's interfaces are left out.", "known_error": "It usually reads low, and it failed its check on films. For about 55 bulk oxide glasses at room temperature, it gave a median 0.8 of the measured value, and 0.65 to 1.1 for eight in ten. About a quarter of those were measured as diffusivities, which we multiplied by our own heat capacities. For 19 oxide and nitride films the median was 0.8 too, but that range was 0.5 to 1.6, and it predicted the changes between one laboratory's films no better than assuming none. In–Zn and In–Ga–Zn oxides read 0.45 to 0.75, and no oxide of Hf or Zr could be checked. Other temperatures are nearly unchecked, and the cold values can be much lower still, as Si₃N₄'s was at 100 K.", "at_300_k_w_per_m_k": 0.763, "along_x_y_and_z_at_300_k_w_per_m_k": [0.77, 0.794, 0.724], "by_temperature_w_per_m_k": {"100 K": 0.409, "150 K": 0.552, "200 K": 0.65, "250 K": 0.716, "300 K": 0.763, "400 K": 0.82, "500 K": 0.852, "600 K": 0.87}}, "dielectric_response": {"method": "Perturbation theory in r²SCAN+rVV10 by our DFT code, on a shifted 2×2×2 mesh, with the ions' part from the harmonic modes at Γ. One soft mode can dominate that part in a cell.", "known_error": "These weren't themselves checked against measurements. In 356 oxide cells both constants were a median 2% above those of a method in VASP, whose static constant erred by about 25% against measured oxides. That one was 1.6 to 1.8 times too high for five of nine films with much La or Zr, and only 0.4 to 0.6 of the four highest measured constants, those of Nb₂O₅, SrTa₂O₆, LaLuO₃ and a bismuth borate.", "electronic_dielectric_constant": 3.69, "static_dielectric_constant": 19.8, "mean_born_charges_e": {"Al": 2.66, "La": 4.01, "O": -2.29, "Ta": 5.54}}, "run_times": ["r²SCAN+rVV10 relaxation, perturbation theory with a field and Allen–Feldman sums in our DFT code (102 atoms): 535 s on 16 vCPUs (AMD EPYC)."]}